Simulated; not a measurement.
{"property": "core-level binding energies and their shifts (XPS)", "surface": "α-quartz SiO₂(10-10) with 7.6 vicinal silanols per nm²", "species": "What this step leaves on the surface.", "step": "First ligand exchange, on α-quartz SiO₂(10-10) with 7.6 vicinal silanols per nm²: AlMe₃ monomer binds at O–H and loses Me as CH₄", "equation": "O–H* + AlMe₃ → O–AlMe₂* + CH₄", "notation": "A star marks what is bound to the surface. Me is methyl. AlMe₃ arrives as a monomer. Such compounds can form dimers or chains, and the energies leave out what it takes to part those.", "molecules": ["AlMe₃, trimethylaluminium (TMA)", "CH₄, methane"], "structure_from": "r²SCAN+rVV10 in our DFT code relaxed it, after a search with a learned potential. In that functional the step's energy is -2.81 eV, where a negative one is downhill. That doesn't show that the step occurs, and the product may have lower forms.", "series": ["Core levels after a step on several surfaces: AlMe₃ monomer binds at X–H and loses Me as CH₄, changing the surface", "Core levels after a step on α-quartz SiO₂(10-10) with 7.6 vicinal silanols per nm²: MMe₃ binds at O–H and loses Me as CH₄, changing the central atom M"], "slab": "The slab was cut from the bulk crystal, with six planes of Si. Its lowest layers are held at the bulk's places, and their cut bonds are capped with OH. Its top was annealed with the learned potential PET-MAD-S 1.6, and r²SCAN+rVV10 then chose among several forms. Here its cell has 30 Si, 70 O, 25 H, Al and 2 C in all, on 1.31 nm², which makes 0.76 of the added species per nm².", "definition": "A binding energy is the energy that takes one electron out of that atom's core shell, with the other electrons relaxed and the nuclei held, as in the main line of an X-ray photoelectron spectrum (XPS). It counts from the clean face's vacuum level, with the substrate's own lines held where they are on the clean face, as spectra are aligned in practice. A measured spectrum counts from the sample's Fermi level, and so lies several eV lower, so it's the distances between the lines here, the substrate's included, that compare with one. A shift is this line less the other, so that a positive one is a higher binding energy. Its initial-state part is the change in the depth of the shell's Kohn–Sham level without a hole, and its final-state part is the rest, which is negative where the hole is better screened. Satellites, multiplets and vibrations are left out.", "method": "Plane-wave PAW DFT in VASP 6.6.1, in r²SCAN, HSE06 and PBEsol, all on that one structure, with a cutoff of 450 eV, real-space projectors, Gaussian smearing of 0.05 eV, the Γ point, and the Coulomb kernel cut off across the vacuum. The PAW files are Si_GW, O, H, Al_GW and C. Each energy is the difference of two self-consistent total energies, with and without the hole (ΔSCF). The hole is spherical and has no spin, and the rest of the core is frozen. The runs have no spin. The electron leaves the slab. Our own classical correction turns the thin slab, with a hole in every cell, into a thick solid with one hole. It treats the hole as a charge in a layered dielectric (after Komsa and Pasquarello, Phys. Rev. Lett. 110, 095505, 2013), whose permittivity is the slab's own answer to a field in r²SCAN. With a hole the bands' fillings are held, with few or no empty bands, so VASP's warnings of too few bands and of their order are expected. The energy is minimised until a step gains under 3 meV, or for at most 16 steps (twice, if those still gain over 30), in PBEsol from the ground state's orbitals, and then in each other functional from the last one's. That aims at the state which grows out of the ground state, though where the hole pulls an empty level down, electrons can drift into it. Charges are Bader's, from critic2, and count the hole's own. They're only a rough guide to a shift, since a hole makes its atom's basin swell, and the border between two atoms of one element moves easily. So a species' gain of Bader electrons overstates what the hole draws from the slab, most of all where its atom is bonded to the surface. A bond here is a distance within about 0.4 Å of the sum of two covalent radii. For H that is 0.3 Å, so a line's fragment may be named without an H that bridges to the surface.", "scale": "The calculation gives only differences, so each functional is made to match one measured line of each element, which no shift depends on: Al 2p3/2 at 72.7 eV from the Fermi level in aluminium (as given by Preobrajenski et al., 2021), with HSE06 made to match r²SCAN on AlCl3 gas instead; C 1s at 290.84 eV in CH4 gas (as given by Wang and Chong, 2025); O 1s at 539.9 eV in H2O gas (as given by Ozaki et al., 2016); Si 2p3/2 at 107.1 eV in SiH4 gas (our estimate from the 107.3 eV that Ozaki et al., 2016 give for Si 2p, which we take for the doublet's centre). ", "known_errors": "Our lab check was on OH, water and small molecules on oxides, half of them on TiO₂. r²SCAN missed 14 measured shifts between two lines of one element in one sample by 0.30 eV on average, or 11% of their mean size (HSE06 by 0.31 eV and PBEsol by 0.29 eV), and by 1.1 at most, and had the right sign in 14 of the 14 of 0.2 eV or more. It missed 4 distances between lines of unlike elements by 0.34 eV on average, or 0.16% (HSE06 by 0.26 eV and PBEsol by 0.53 eV), and by 0.5 at most. That met our own marks. It had no case like this one, with such a species on this sort of substrate, so these values' errors may be larger. The scale of Al is set in a metallic crystal, and carries over to other materials less well. On such scales r²SCAN's binding energies of gases were off from measurements by -0.1 to +0.1 eV for Sn, -1.2 to -0.3 eV for Ti, -1.1 to -0.3 eV for Cr, +0.3 to +0.4 eV for Fe and +0.2 to +0.9 eV for Co (at most 0.3%), and no other element was tested. A distance between such a line and another element's has that error too, and shifts between like compounds should be surer. On the molecules by which we chose the PAW files, r²SCAN's shifts differed on average from those of all-electron PySCF, whose whole core relaxes, by 0.15 eV for Al (6%; 6 molecules; 0.09 eV in the final-state part alone), 0.05 eV for C (1%; 10 molecules; 0.03 eV in the final-state part alone), 0.03 eV for O (2%; 8 molecules; 0.05 eV in the final-state part alone) and 0.18 eV for Si (7%; 6 molecules; 0.11 eV in the final-state part alone). In tests on a few insulators and semiconductors, a line moved by 0.03 eV on average and 0.16 at most with the holes twice as far apart, at the same coverage (21 holes, in PBEsol); by 0.03 eV on average and 0.10 at most with a thicker slab (9 holes, in PBEsol); by 0.01 eV on average and 0.08 at most with a finer k-mesh (15 holes, in PBEsol); by 0.03 eV on average and 0.13 at most with a cutoff of 600 eV and exact projectors (9 holes, in r²SCAN). Between our thin slabs of one compound, the distance of the substrate's own lines from each other varies by up to about 0.4 eV (0.7 in SrTiO₃). No shift of a surface species from a free molecule was checked against measurements, and such a one also has the error of the face's vacuum level. The lines are for this coverage, and include the field of the species in the other cells. In three PBEsol tests outside metals, a quarter of the coverage moved a line by 0.14 to 0.37 eV, or 14 to 27% of the species' change to the vacuum level. A line also depends on its structure: bonds 0.02 Å shorter moved one molecule's Hf 4f by 0.22 eV.", "substrate": {"about": "Its own lines are of a hole on one atom near the clean slab's middle, which is only 5 Å under its outermost atoms, moved by their initial-state shifts to the mean of that element's atoms there.", "binding_energy_eV": {"Si 2p3/2": {"r²SCAN": 108.79, "HSE06": 108.83, "PBEsol": 108.53}, "O 1s": {"r²SCAN": 538.12, "HSE06": 538.09, "PBEsol": 538.08}}, "electronic_permittivity_in_the_slab's_middle_in_r²SCAN": 2.4, "change_of_the_vacuum_level_from_the_clean_face's_in_r²SCAN_eV": 0.15}, "lines": [{"line": "Al 2p3/2", "atom": "Al1", "which_is": "Al in C2H6Al, bonded to 2 C, and to 2 O of the surface", "atoms_like_it_with_itself": 1, "bond_lengths_ang": {"C": [1.95, 1.95], "surface O": [1.8, 1.98]}, "height_over_the_clean_face's_outermost_heavy_atom_ang": 1.0, "binding_energy_eV": {"r²SCAN": 78.89, "HSE06": 78.85, "PBEsol": 78.76}, "shifts": [{"from": "free AlMe3's Al bonded to 3 C", "eV": {"r²SCAN": -0.45, "HSE06": -0.45, "PBEsol": -0.56}, "initial-state_part_in_r²SCAN_eV": 0.31, "final-state_part_in_r²SCAN_eV": -0.76}], "in_r²SCAN": {"bader_charge_without_and_with_the_hole_e": [2.37, 2.56], "species'_gain_of_bader_electrons_with_the_hole": 0.22, "correction_for_the_hole's_images_already_included_eV": 2.63}}, {"line": "C 1s", "atom": "C2", "which_is": "C in C2H6Al, bonded to 3 H and Al", "atoms_like_it_with_itself": 2, "bond_lengths_ang": {"H": [1.09, 1.09, 1.1], "Al": [1.95]}, "height_over_the_clean_face's_outermost_heavy_atom_ang": 2.1, "binding_energy_eV": {"r²SCAN": 288.57, "HSE06": 288.61, "PBEsol": 288.64}, "shifts": [{"from": "free AlMe3's C bonded to 3 H and Al", "eV": {"r²SCAN": -0.89, "HSE06": -0.87, "PBEsol": -0.9}, "initial-state_part_in_r²SCAN_eV": -0.25, "final-state_part_in_r²SCAN_eV": -0.64}], "in_r²SCAN": {"bader_charge_without_and_with_the_hole_e": [-0.76, -1.36], "species'_gain_of_bader_electrons_with_the_hole": 0.08, "correction_for_the_hole's_images_already_included_eV": 2.75}}, {"line": "O 1s", "atom": "O3", "which_is": "surface O bonded to H and Si, and to Al of the species", "atoms_like_it_with_itself": 1, "bond_lengths_ang": {"H": [1.0], "Si": [1.66], "species Al": [1.98]}, "hydrogen_bonds": ["donated to O, 1.62 Å from the H"], "height_over_the_clean_face's_outermost_heavy_atom_ang": 0.0, "binding_energy_eV": {"r²SCAN": 539.26, "HSE06": 539.25, "PBEsol": 539.15}, "shifts": [{"from": "the substrate's own line", "eV": {"r²SCAN": 1.14, "HSE06": 1.16, "PBEsol": 1.07}, "initial-state_part_in_r²SCAN_eV": 0.94, "final-state_part_in_r²SCAN_eV": 0.2}], "in_r²SCAN": {"bader_charge_without_and_with_the_hole_e": [-1.57, -0.92], "correction_for_the_hole's_images_already_included_eV": 2.48}}, {"line": "O 1s", "atom": "O4", "which_is": "surface O bonded to Si, and to Al of the species", "atoms_like_it_with_itself": 1, "bond_lengths_ang": {"Si": [1.6], "species Al": [1.8]}, "hydrogen_bonds": ["accepted from O, 1.75 Å from the H"], "height_over_the_clean_face's_outermost_heavy_atom_ang": -0.3, "binding_energy_eV": {"r²SCAN": 537.0, "HSE06": 536.95, "PBEsol": 537.03}, "shifts": [{"from": "the substrate's own line", "eV": {"r²SCAN": -1.11, "HSE06": -1.14, "PBEsol": -1.05}, "initial-state_part_in_r²SCAN_eV": -0.9, "final-state_part_in_r²SCAN_eV": -0.21}], "in_r²SCAN": {"bader_charge_without_and_with_the_hole_e": [-1.62, -0.91], "correction_for_the_hole's_images_already_included_eV": 2.47}}], "agreement_of_the_functionals": {"shifts_whose_sign_they_agree_on": 4, "shifts_whose_sign_they_disagree_on": 0, "their_mean_span": "0.08 eV, or 8% of the shifts' mean size"}, "clean_face's_top_atoms'_binding_energies_in_r²SCAN_eV": ["O bonded to H and Si, 0.0 Å deep: 538.27", "O bonded to H and Si, 0.3 Å deep: 538.90", "O bonded to 2 Si, 1.1 Å deep: 538.25", "O bonded to 2 Si, 1.6 Å deep: 538.41", "O bonded to 2 Si, 2.6 Å deep: 538.11"], "structure": {"about": "In Å, with z along the outward normal. The atoms with lines are numbered, and the rest of the species and the slab's nearest atoms follow.", "cell_ang": [[11.121, 0.0, 0.0], [0.937, 11.766, 0.0], [0.0, 0.0, 22.0]], "atoms": ["Al1 0.00 0.00 0.00", "C2 0.05 -1.63 1.06", "O3 -1.69 -0.10 -1.03", "O4 1.25 -0.05 -1.29", "H -0.82 -1.69 1.72", "H 0.93 -1.65 1.71", "H 0.08 -2.56 0.48", "C -0.19 1.74 0.85", "H -0.94 1.70 1.65", "H 0.75 2.05 1.32", "H -0.49 2.57 0.20", "H -2.16 0.78 -1.06", "Si 1.90 0.86 -2.43", "Si -1.87 -1.05 -2.39", "H 2.08 -1.57 -1.05", "O -0.85 -2.26 -2.13", "O -1.40 -0.15 -3.64", "O -2.86 2.22 -1.32", "O 1.20 0.54 -3.86", "O 1.76 2.44 -2.11", "O 3.51 0.63 -2.58", "O 0.87 4.57 -1.02", "O 2.55 -2.44 -1.04", "O -3.34 -1.67 -2.59", "O -0.73 3.00 -2.64", "Si 0.73 3.65 -2.35", "O -1.22 -4.76 -1.27", "H -3.79 2.28 -1.04", "H 0.42 5.44 -1.01", "Si -0.65 -3.82 -2.48", "Si -2.32 3.23 -2.50", "H -2.15 -4.69 -1.01", "O 0.93 -4.05 -2.60", "Si -0.11 -0.03 -4.62"]}, "run_times": ["the ground state of a slab in VASP, in PBEsol and then r²SCAN and then HSE06, with its answer to a field (128 atoms): 1,019 s on 16 vCPUs (AMD EPYC).", "a core hole of a slab in VASP, in PBEsol and then r²SCAN and then HSE06, 4 runs (128 atoms): 479 to 841 s each on 16 vCPUs (AMD EPYC, Intel Xeon)."]}